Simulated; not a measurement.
{"formula": "Zr2Zn", "space_group": "I4/mcm", "property": "electric field gradients and quadrupole couplings", "method": {"name": "r²SCAN", "program": "dft", "known_error": "In our tests on 74 crystals, 83 quadrupole couplings of various elements lay typically 10% from the measured ones, and within 25% four times in five, though small ones can be far off."}, "notes": ["The gradients are for atoms at rest. Vzz is the tensor's principal value of largest size. A coupling is the size of eQVzz/h, for the isotope's tabulated quadrupole moment Q (Stone, IAEA, INDC(NDS)-0833, 2021)."], "caution": "Some of these results are doubtful; see the notes after them.", "structure": {"cell": {"a": 7.018, "c": 4.868}, "sites": [["Zr", "8h", 0.1523, 0.6523, 0], ["Zn", "4a", 0, 0, 0.25]], "relaxed_in": "r²SCAN", "starting_structure": "a calculated one from the Alexandria database"}, "values": {"sites": {"Zr": {"Vzz_1e21_V_per_m2": 7.45, "asymmetry": 0.84, "isotope": "91Zr", "quadrupole_coupling_size_MHz": 31.7, "highest_NQR_line_MHz": 8.6}, "Zn": {"Vzz_1e21_V_per_m2": 4.32, "asymmetry": 0.0, "Vzz_axis": "along c (towards a neighbouring Zn)", "isotope": "67Zn", "quadrupole_coupling_size_MHz": 12.8, "highest_NQR_line_MHz": 3.83}}}, "ground_state": {"method": "r²SCAN", "program": "dft", "energy_above_hull_meV_per_atom": 5, "magnetic_order": "none"}, "notes_on_the_results": {"notes": ["At Zr, a coarser mesh of k-points may change the gradient by up to a quarter, or by 0.04 × 10²¹ V/m² where it is small.", "Where the asymmetry is near 1, Vzz's sign and axis say little."]}, "run_times": {"this_property": ["r²SCAN single point with electric field gradients (6 atoms, 4,000 k-points): 13 s on 16 vCPUs (AMD EPYC).", "r²SCAN single point with electric field gradients (6 atoms, 13×13×13 k-mesh): 20 s on 4 vCPUs (AMD EPYC).", "Together these used 4.8 vCPU-minutes."]}}